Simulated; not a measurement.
{"formula": "BaSrCuS3", "space_group": "Cmcm", "property": "electric field gradients and quadrupole couplings", "method": {"name": "r²SCAN+rVV10", "program": "dft", "known_error": "In our tests on 74 crystals, none a known magnet or with a U, 83 quadrupole couplings lay typically 10% from the measured ones, but small ones can be far off, and in four salts with nearly degenerate d orbitals Fe's Mössbauer splittings were mostly 1.6 to 3 times too large."}, "notes": ["The gradients are for atoms at rest. Vzz is the tensor's principal value of largest size. A coupling is the size of eQVzz/h, for the isotope's tabulated quadrupole moment Q (Stone, IAEA, INDC(NDS)-0833, 2021). A site's number counts its element's sites in the structure's order.", "The gradients are those of the magnetic state, whose order, uneven filling of the orbitals or slight distortion can give a site a gradient or an asymmetry that the structure's symmetry forbids. Where it makes a site's atoms differ, the largest is given. An NQR line leaves out the hyperfine field of that order, which would split it."], "caution": "Some of these results are doubtful; see the notes after them.", "structure": {"cell": {"a": 4.152, "b": 12.881, "c": 11.277}, "sites": [["Ba", "4c", 0, 0.2571, 0.25], ["Sr", "4a", 0, 0, 0], ["Cu", "4c", 0, 0.5376, 0.25], ["S", "4c", 0, 0.9495, 0.25], ["S", "8f", 0, 0.3551, 0.5846]], "relaxed_in": "r²SCAN+rVV10", "starting_structure": "a calculated one from the Alexandria database"}, "values": {"sites": {"Ba": {"Vzz_1e21_V_per_m2": -4.99, "asymmetry": 0.01, "isotope": "137Ba", "quadrupole_coupling_size_MHz": 28.5, "highest_NQR_line_MHz": 14.2}, "Sr": {"Vzz_1e21_V_per_m2": 3.22, "asymmetry": 0.98, "isotope": "87Sr", "quadrupole_coupling_size_MHz": 23.7, "highest_NQR_line_MHz": 3.63}, "Cu": {"Vzz_1e21_V_per_m2": 0.8, "asymmetry": 0.09, "Vzz_axis": "along a", "isotope": "63Cu", "quadrupole_coupling_size_MHz": 4.25, "highest_NQR_line_MHz": 2.13}, "S1": {"Vzz_1e21_V_per_m2": -6.61, "asymmetry": 0.64, "isotope": "33S", "quadrupole_coupling_size_MHz": 11.1, "highest_NQR_line_MHz": 5.91}, "S2": {"Vzz_1e21_V_per_m2": 9.67, "asymmetry": 0.19, "isotope": "33S", "quadrupole_coupling_size_MHz": 16.2, "highest_NQR_line_MHz": 8.16}}}, "ground_state": {"method": "r²SCAN+rVV10", "program": "dft", "energy_above_hull_meV_per_atom": 108, "magnetic_order": "antiferromagnetic"}, "notes_on_the_results": {"notes": ["At Cu, a coarser mesh of k-points changes the gradient by 7%.", "By Löwdin's projections, Cu's d orbitals hold 9.60 electrons, and dxy + dx²−y² − (dxz + dyz)/2 − dz² is +0.02, with z along the axis of Vzz. These counts move charge from anions to cations, so they compare only between sites with like neighbours, and to about 0.03 electron. A positive imbalance makes Vzz more positive, but uneven p orbitals, which aren't counted, often outweigh it.", "At Ba, Sr, S1 and S2, a coarser mesh of k-points may change the gradient by up to a quarter, or by 0.04 × 10²¹ V/m² where it is small.", "Where the asymmetry is near 1, Vzz's sign and axis say little.", "The remaining notes are on the crystal's structure and ground state.", "DFT often gives a metal weak moments that the real one lacks, so this one's may not be real."]}, "run_times": {"this_property": ["r²SCAN+rVV10 single point with electric field gradients, 2 runs (12 atoms, spin-polarised): 82 s (288 k-points) and 2.0 min (600 k-points) on 16 vCPUs (AMD EPYC).", "r²SCAN+rVV10 single point (12 atoms, 288 k-points, spin-polarised): 1.7 min on 16 vCPUs (AMD EPYC).", "Together these used 81 vCPU-minutes."]}}